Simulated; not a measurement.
{"material": "amorphous In₅₉Ga₃₀Ge₁₁ oxide", "nominal_atomic_percent": {"Ga": 11.74, "Ge": 4.31, "In": 23.09, "O": 60.86}, "how_its_cells_were_made": "The learned potential PET-MAD-S 1.6 cooled 6 melts of about 100 atoms (starting temperature 3200 to 3700 K) at 73 to 210 K/ps, with its pressure corrected to DFT's, to 45% of their starting temperature, and then to 300 K in a few ps. VASP, in r²SCAN+rVV10 without spin, then relaxed each glass's atoms and volume at 0 K. Springs kept the hot anions from pairing. So fast a quench leaves more disorder than a real glass has, and the composition may really crystallise or unmix.", "cell": "Number 6 of 6. One cell's values scatter about the glass's.", "atoms_in_the_cell": {"Ga": 11, "Ge": 5, "In": 23, "O": 61}, "structure": {"method": "A learned potential's quench, last relaxed in r²SCAN+rVV10 by our DFT code.", "cubic_cell_side_angstrom": 10.832, "positions_angstrom": {"Ga": [[4.06, 1.37, 5.94], [3.11, 2.84, 0.41], [2.0, 9.78, 0.1], [4.72, 0.42, 0.25], [7.92, 8.83, 9.0], [1.16, 4.9, 8.93], [8.32, 7.97, 3.24], [10.26, 0.07, 10.09], [2.19, 1.86, 8.75], [3.92, 4.11, 7.45], [6.35, 5.45, 8.75]], "Ge": [[1.75, 6.42, 6.25], [10.65, 5.16, 2.2], [5.28, 4.99, 4.43], [0.11, 2.21, 1.16], [4.23, 5.96, 0.3]], "In": [[10.41, 3.96, 5.82], [2.23, 3.85, 3.63], [10.48, 7.74, 0.1], [6.61, 0.58, 8.53], [9.35, 6.05, 8.19], [5.49, 8.47, 2.25], [10.71, 10.25, 2.39], [3.83, 8.71, 5.51], [6.69, 10.7, 4.93], [7.74, 5.96, 0.66], [1.26, 0.58, 5.29], [5.75, 3.19, 2.12], [4.3, 8.05, 8.85], [9.69, 8.57, 5.77], [8.05, 2.94, 10.2], [2.36, 7.6, 2.77], [6.75, 7.22, 6.22], [6.91, 3.29, 6.71], [3.4, 0.4, 3.01], [1.61, 9.6, 7.91], [7.55, 0.06, 1.41], [9.55, 0.92, 7.15], [8.51, 2.95, 3.39]], "O": [[2.7, 1.98, 4.5], [1.49, 5.6, 2.45], [10.52, 4.32, 7.86], [8.52, 7.59, 10.2], [0.09, 6.89, 6.62], [7.07, 7.12, 2.21], [3.11, 9.65, 9.4], [8.33, 7.22, 4.9], [0.18, 9.99, 6.48], [4.94, 4.0, 5.88], [1.54, 10.4, 3.56], [0.73, 0.77, 8.61], [3.89, 9.05, 3.45], [5.83, 1.36, 6.75], [7.54, 3.87, 1.23], [4.32, 4.23, 0.58], [5.42, 3.88, 8.5], [9.65, 6.5, 1.69], [9.32, 9.98, 0.81], [0.15, 2.0, 6.14], [8.47, 7.88, 7.51], [2.35, 7.29, 4.82], [4.1, 6.92, 1.76], [9.73, 1.82, 10.65], [4.93, 0.76, 4.39], [2.99, 10.62, 6.33], [7.2, 9.56, 3.18], [4.17, 4.36, 3.23], [7.52, 5.3, 7.1], [9.95, 8.77, 3.6], [5.84, 6.3, 10.47], [8.05, 2.17, 8.19], [5.89, 9.87, 0.75], [0.85, 0.51, 0.62], [10.12, 1.58, 2.62], [2.49, 5.31, 7.6], [8.46, 10.5, 5.89], [3.14, 2.43, 7.27], [1.16, 8.55, 1.36], [1.9, 3.43, 9.76], [6.54, 1.33, 10.53], [1.44, 4.82, 5.31], [2.72, 7.9, 7.21], [3.14, 6.62, 9.98], [8.56, 2.89, 5.5], [6.17, 9.4, 8.85], [0.14, 6.23, 9.62], [6.71, 4.21, 3.79], [0.47, 9.28, 9.75], [7.12, 1.56, 2.78], [3.39, 10.25, 1.16], [5.78, 9.1, 5.97], [10.06, 4.37, 3.66], [3.55, 1.48, 10.0], [5.42, 6.74, 7.8], [1.78, 2.73, 1.76], [4.36, 1.78, 1.6], [8.01, 4.96, 9.62], [8.8, 10.5, 8.89], [10.4, 3.95, 0.96], [5.25, 6.66, 4.77]]}}, "density": {"method": "The volume that VASP's r²SCAN+rVV10 gave after the learned potential's quench.", "known_error": "It was 4% from the measured density (root mean square) in 45 oxide glasses and dense films.", "g_per_cm3": 6.2}, "thermal_conductivity": {"method": "Calculated by the harmonic theory of Allen and Feldman, in r²SCAN+rVV10 without spin, by our plane-wave PAW DFT code. That relaxed the cell's atoms again at its volume, to 0.003 eV/Å, and found its force constants by perturbation theory, at 500 eV and Γ. They were interpolated to 4×4×4 wavevectors, with the long-ranged forces of the Born charges. A mode's diffusivity sums its couplings to the others by the heat flux, and we gave that sum's delta function a Gaussian's standard deviation of 1.1 meV, which is four spacings of the lower half of the modes. The modes have Bose–Einstein statistics, and the structure is frozen at every temperature. Anharmonicity, the long free paths of sound waves, any electrons' heat and a film's interfaces are left out.", "known_error": "It usually reads low, and it failed its check on films. For about 55 bulk oxide glasses at room temperature, it gave a median 0.8 of the measured value, and 0.65 to 1.1 for eight in ten. About a quarter of those were measured as diffusivities, which we multiplied by our own heat capacities. For 19 oxide and nitride films the median was 0.8 too, but that range was 0.5 to 1.6, and it predicted the changes between one laboratory's films no better than assuming none. In–Zn and In–Ga–Zn oxides read 0.45 to 0.75, and no oxide of Hf or Zr could be checked. Other temperatures are nearly unchecked, and the cold values can be much lower still, as Si₃N₄'s was at 100 K.", "at_300_k_w_per_m_k": 0.744, "along_x_y_and_z_at_300_k_w_per_m_k": [0.746, 0.712, 0.775], "by_temperature_w_per_m_k": {"100 K": 0.418, "150 K": 0.548, "200 K": 0.638, "250 K": 0.701, "300 K": 0.744, "400 K": 0.797, "500 K": 0.826, "600 K": 0.843}}, "dielectric_response": {"method": "Perturbation theory in r²SCAN+rVV10 by our DFT code, on a shifted 2×2×2 mesh, with the ions' part from the harmonic modes at Γ. One soft mode can dominate that part in a cell.", "known_error": "These weren't themselves checked against measurements. In 356 oxide cells both constants were a median 2% above those of a method in VASP, whose static constant erred by about 25% against measured oxides. That one was 1.6 to 1.8 times too high for five of nine films with much La or Zr, and only 0.4 to 0.6 of the four highest measured constants, those of Nb₂O₅, SrTa₂O₆, LaLuO₃ and a bismuth borate.", "electronic_dielectric_constant": 4.04, "static_dielectric_constant": 13.1, "mean_born_charges_e": {"Ga": 2.99, "Ge": 3.47, "In": 3.26, "O": -2.05}}, "notes_on_the_results": {"remarks": ["1 of the 6 melts showed Bragg peaks at first, and ended amorphous only when cooled again, faster."]}, "run_times": ["r²SCAN+rVV10 relaxation, perturbation theory with a field and Allen–Feldman sums in our DFT code (100 atoms): 569 s on 16 vCPUs (AMD EPYC)."]}